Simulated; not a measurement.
{"formula": "C12H16N6O2", "space_group": "C2/c", "property": "relaxed structure and formation energy", "method": {"name": "r²SCAN+rVV10", "program": "dft", "known_error": "On molecular and organic crystals with hydrogen in our tests, none with a Hubbard U, it put 14 formation energies 0.1 eV per atom below their measured enthalpies, and made volumes 5% too small, on average. Its competing phases and elements may have used any of our builds. Put on one zero, their energies agreed within 0.13 meV per atom in nine of ten, but about one magnetic run in fifty ended in another state."}, "notes": ["The hull is built from a list of measured and predicted phases of these elements, in the same method. Most of those were relaxed by a learned potential and then loosely by DFT, which in a few left the potential's cell as it was.", "The formation energy leaves out zero-point energy, which matters with so much hydrogen, and in our tests those of compounds rich in N–H bonds lay 0.06 to 0.19 eV per atom below their measured enthalpies.", "The cohesive energy is relative to free atoms, and not to free molecules.", "An organic compound can lie far above the hull and still keep, since its bonds change only over high barriers.", "The groups are judged by their atoms' distances, and leave out bonds to metals.", "A label such as C1 counts that element's sites, in the structure's order.", "The formation energy is relative to graphite, H₂ molecules, O₂ molecules and N₂ molecules.", "Our list of phases has no other structure of this formula, so none was compared.", "In a crystal of molecules, the gap in r²SCAN+rVV10 was typically 35 to 45% narrower than by G₀W₀ in our tests."], "values": {"formation_energy_eV_per_atom": -0.193, "energy_above_hull_meV_per_atom": 168, "cohesive_energy_eV_per_atom": 4.76, "band_gap_eV": 3.12, "gap_is_direct": false, "least_direct_gap_eV": 3.14, "density_g_per_cm3": 1.41, "volume_Å3_per_atom": 9.01, "magnetic_order": "none", "covalent_groups_of_non_metals_per_formula_unit": {"C12H16N6O2": 1}, "dimensions_of_bonding": 0, "is_polar": false, "nearest_neighbours_Å": {"H–N": 1.0, "C–H": 1.08, "C–N": 1.32, "C–O": 1.33, "C–C": 1.39}, "neighbours": {"C1": "1 N at 1.32 Å, 1 O at 1.33 Å and 1 C at 1.42 Å", "C2": "3 C (1 at 1.39, 1 at 1.42 and 1 at 1.47 Å)", "C3": "2 H at 1.09 Å (108° apart), 1 O at 1.45 Å and 1 C at 1.51 Å (O–C–C 106°)", "C4": "1 H at 1.08 Å, 1 N at 1.33 Å and 1 C at 1.39 Å (N–C–C 125°)", "C5": "3 N (1 at 1.34 and 2 at 1.35 Å)", "C6": "3 H at 1.09 Å and 1 C at 1.51 Å", "H1": "1 N at 1.03 Å, facing 1 N at 1.90 Å (N–H···N 173°)", "H2, H3, H5, H6, H7 and H8": "1 C at 1.08 to 1.09 Å", "H4": "1 N at 1.00 Å", "O": "2 C at 1.33 and 1.45 Å (119° apart)", "N1": "2 H at 1.00 and 1.03 Å (121° apart) and 1 C at 1.34 Å", "N2 and N3": "2 C at 1.32 to 1.35 Å (116 to 117° apart)"}, "lowest_mixture_of_other_formulas": [{"formula": "NH3", "space_group": "P2_13", "share_of_atoms": 0.333, "formation_energy_eV_per_atom": -0.365, "structure_is_from": "the Materials Project"}, {"formula": "NH4CH2O2N", "space_group": "Ibam", "share_of_atoms": 0.306, "formation_energy_eV_per_atom": -0.731, "structure_is_from": "the Materials Project"}, {"formula": "C", "share_of_atoms": 0.292}, {"formula": "C3H6N6", "space_group": "P2_1/c", "share_of_atoms": 0.069, "formation_energy_eV_per_atom": -0.23}], "energy_above_that_mixture_meV_per_atom": 168}, "structure": {"cell": {"a": 9.704, "b": 14.099, "c": 10.048, "beta": 109.36}, "sites": [["C", "8f", 0.0391, 0.1099, 0.0779], ["C", "8f", 0.0587, 0.0833, 0.2192], ["C", "8f", 0.1168, 0.1706, 0.6434], ["C", "8f", 0.2022, 0.0608, 0.2963], ["C", "8f", 0.2197, 0.4117, 0.89], ["C", "8f", 0.2224, 0.3085, 0.2926], ["H", "8f", 0.0052, 0.4258, 0.8784], ["H", "8f", 0.0495, 0.234, 0.6358], ["H", "8f", 0.0811, 0.1167, 0.7026], ["H", "8f", 0.13, 0.3907, 0.0436], ["H", "8f", 0.1584, 0.3737, 0.2808], ["H", "8f", 0.1864, 0.2588, 0.3576], ["H", "8f", 0.2016, 0.2759, 0.1892], ["H", "8f", 0.2299, 0.0402, 0.4057], ["O", "8f", 0.095, 0.1356, 0.5027], ["N", "8f", 0.1096, 0.4114, 0.9432], ["N", "8f", 0.146, 0.1123, 0.0237], ["N", "8f", 0.1868, 0.4372, 0.754]], "relaxed_in": "r²SCAN+rVV10", "before_relaxation": {"source": "a measured one from the Crystallography Open Database", "space_group": "C2/c", "cell": {"a": 9.761, "b": 14.521, "c": 10.215, "beta": 109.04}, "sites": [["C", "8f", 0.0412, 0.1111, 0.0821], ["C", "8f", 0.06, 0.084, 0.2207], ["C", "8f", 0.1098, 0.1704, 0.6341], ["C", "8f", 0.198, 0.0598, 0.2937], ["C", "8f", 0.2215, 0.4127, 0.8865], ["C", "8f", 0.2315, 0.3087, 0.3003], ["H", "8f", 0.024, 0.4292, 0.889], ["H", "8f", 0.0513, 0.2266, 0.6307], ["H", "8f", 0.0788, 0.1227, 0.6878], ["H", "8f", 0.1273, 0.3945, 0.0263], ["H", "8f", 0.1754, 0.3655, 0.294], ["H", "8f", 0.2016, 0.2635, 0.3568], ["H", "8f", 0.2142, 0.2837, 0.2071], ["H", "8f", 0.2164, 0.0407, 0.3867], ["O", "8f", 0.0911, 0.138, 0.4965], ["N", "8f", 0.1114, 0.412, 0.9403], ["N", "8f", 0.148, 0.1126, 0.029], ["N", "8f", 0.189, 0.4396, 0.7542]]}}, "measured": ["Measured at an unlisted temperature: a = 9.761 Å, b = 14.521 Å, c = 10.215 Å and β = 109.04° (Marsh, Acta Crystallographica B, 2004; COD 2102343). The relaxed volume is 5.2% smaller. In the measured cell, the relaxed fractional coordinates put every atom but H within 0.10 Å of its measured place, and every H within 0.22 Å. A measured place of H is often rough, above all where it was found with X-rays, which hardly see H and put it too near the atom that it is bonded to."], "notes_on_the_results": {"notes": ["DFT reaches this structure both by itself and after a learned potential has taken the relaxation's first steps. No distortion of lower symmetry was looked for, except any that an order of spins or orbitals brings, so the crystal may be unstable against one.", "Its volume ends 5% smaller than in the measured structure from which it began. The calculation leaves out thermal and zero-point expansion.", "The strongest bonds, judged by their lengths, form separate C₁₂H₁₆O₂N₆ groups, and the shortest contact between those is H–N at 1.90 Å. Between atoms other than H it is N–N at 2.92 Å.", "No moments survive from a start with parallel spins.", "The band gap is indirect, from a point near k = (0.28, 0, 0.14) to a point near k = (0.5, 0.02, −0.08). At their nearest, the two edges' k-points lie 0.17 Å⁻¹ apart. The least direct gap lies at a point near k = (0.37, 0, 0). Here k is in the reciprocal axes of the conventional cell."]}, "run_times": {"relaxation_and_ground_state": ["The learned potential PET-MAD, first guess at the structure, which DFT may not use (72 atoms): 36 s on 4 vCPUs (AMD EPYC).", "r²SCAN+rVV10 single point, 2 runs (72 atoms, spin-polarised): 18 s (18 k-points) and 23 s (16 k-points) on 16 vCPUs (Intel Xeon).", "r²SCAN+rVV10 relaxation, 5 runs (72 atoms): from 15 s (12 k-points, 10 steps) to 54 s (16 k-points, 14 steps) on 16 vCPUs, summing to 2.5 min.", "r²SCAN+rVV10 single point with band energies, 3 runs (72 atoms, 18 k-points): from 6 s (bands at 11 k-points) to 45 s (bands at 58 k-points) on 16 vCPUs, summing to 86 s.", "Together these used 76 vCPU-minutes."]}}